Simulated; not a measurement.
{"formula": "In3ThCl7", "space_group": "Cm", "property": "band gap", "method": {"name": "HSE06, without phonons or spin–orbit coupling, but for the values that name the coupling", "program": "dft", "known_error": "In our tests on 31 oxides and halides of Zn, Cd, Ga, In, Ge, Sn or Sb, HSE06's gap was nearly always narrower than the measured one, by 0.55 eV on average."}, "notes": ["HSE06's band edges were sought on its k-mesh, at points where the ground state's bands lie at or near their edges, and where its own levels pointed to a narrower gap. So a place that symmetry doesn't fix is usually taken from those bands, and is only rough.", "The change that spin–orbit coupling makes to the gap is from HSE06 made self-consistent with it.", "Coordinates of k are in the reciprocal axes of the conventional cell."], "caution": "The crystal's structure or ground state is in some doubt; see the notes after the results.", "structure": {"cell": {"a": 10.801, "b": 9.206, "c": 8.877, "beta": 129.11}, "sites": [["In", "2a", 0, 0, 0], ["In", "4b", 0.0067, 0.3031, 0.3899], ["Th", "2a", 0.4217, 0, 0.8337], ["Cl", "2a", 0.1017, 0, 0.4734], ["Cl", "2a", 0.2532, 0, -0.0395], ["Cl", "2a", 0.64, 0, 0.7791], ["Cl", "4b", 0.1196, 0.3185, 0.1489], ["Cl", "4b", 0.3626, 0.2751, 0.67]], "relaxed_in": "r²SCAN+rVV10", "starting_structure": "a calculated one from the Alexandria database"}, "values": {"band_gap_eV": 3.38, "gap_type": "indirect", "valence_top_at": "Γ", "conduction_bottom_at": "near k = (0.33, 0, −0.67)", "least_direct_gap_eV": 3.63, "least_direct_gap_at": "Γ", "band_gap_with_spin_orbit_eV": 3.35, "least_direct_gap_with_spin_orbit_eV": 3.61}, "ground_state": {"method": "r²SCAN+rVV10", "program": "dft", "energy_above_hull_meV_per_atom": 50, "band_gap_eV": 2.88, "band_gap_with_spin_orbit_eV": 2.86, "magnetic_order": "none"}, "notes_on_the_results": {"notes": ["The remaining notes are on the crystal's structure and ground state.", "The crystal's relaxation moved far from the starting structure."]}, "run_times": {"this_property": ["HSE06 single point with band energies (11 atoms, 32 k-points, bands at 3 k-points): 33 s on 16 vCPUs (Intel Xeon).", "HSE06 single point (11 atoms, 12 k-points): 12 s on 16 vCPUs (Intel Xeon).", "HSE06+SOC single point (11 atoms, 12 k-points): 72 s on 16 vCPUs (Intel Xeon).", "Together these used 31 vCPU-minutes."]}}